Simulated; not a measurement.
{"formula": "Co4Al3Si", "space_group": "P4/mmm", "property": "surface energy and work function", "of": {"face": "(0 0 1)", "termination": "half a plane of Si, with Co at 1.30 Å beneath it as cut"}, "method": {"name": "r²SCAN on a slab", "program": "dft"}, "notes": ["The cut leaves half of one plane on each side, and a face that ends in a whole plane can have very different values.", "The cut breaks 51.1 Co–Si (2.37 Å), 12.8 Al–Si (2.81 Å) and 12.8 Co–Co (2.60 Å) bonds per nm², for the two new faces together.", "The slab is bare and stoichiometric. A learned potential (PET-OMat) chose its cut and starting positions, from which r²SCAN relaxed it.", "The remaining notes are on the crystal's structure and ground state.", "r²SCAN puts the magnetic metals Cr, Fe and Co too low in energy beside many of their compounds, so one that has been made can seem unstable, most of all where that element is among its competing phases.", "r²SCAN can give a metal moments that are too large, or that the real one lacks, and can choose the wrong order."], "caution": "Some of these results are doubtful; see the notes after them.", "structure": {"cell": {"a": 2.798, "c": 11.334}, "sites": [["Co", "2g", 0, 0, 0.1271], ["Co", "2g", 0, 0, 0.3852], ["Al", "1c", 0.5, 0.5, 0], ["Al", "2h", 0.5, 0.5, 0.2524], ["Si", "1d", 0.5, 0.5, 0.5]], "relaxed_in": "r²SCAN", "starting_structure": "a calculated one from the Alexandria database", "slab": {"atoms": 16, "thickness_A": 11.3, "surface_cell": {"a": 3.96, "b": 3.96, "gamma": 90.0}}}, "values": {"surface_energy_J_per_m2": null, "work_function_eV": null}, "ground_state": {"method": "r²SCAN", "program": "dft", "energy_above_hull_meV_per_atom": 13, "magnetic_order": "ferromagnetic"}, "notes_on_the_results": {"notes": ["The slab, or the cell that it's set against, may not have kept the crystal's state of spins and orbitals. So its figures are unreliable, and none is given as a value."], "on_the_method": {"known_error": "None applies, since it gives no value."}}, "run_times": {"this_property": ["The learned potential PET-OMat, first guess at the structure, which DFT may not use (8 atoms): 9 s on 4 vCPUs (AMD EPYC).", "The learned potential PET-OMat, screening and relaxations of candidate slabs, 3 runs (at most 96 atoms): from 25 s (1 face) to 3.0 min (15 faces) on 16 vCPUs (AMD EPYC), summing to 3.9 min.", "r²SCAN relaxation in a fixed cell, 6 runs (spin-polarised, cell with vacuum): from 25 s (16 atoms, 100 k-points, 4 steps) to 7.1 min (32 atoms, 52 k-points, 8 steps) on 16 vCPUs (Intel Xeon), summing to 17 min.", "r²SCAN single point, 7 runs (spin-polarised): from 23 s (8 atoms, 2,400 k-points) to 5.1 min (48 atoms, 70 k-points, cell with vacuum) on 16 vCPUs, summing to 10 min.", "r²SCAN single point, 2 runs (cell with vacuum): 27 s (16 atoms, 196 k-points) and 46 s (8 atoms, 400 k-points, spin-polarised) on 4 vCPUs (Intel Xeon).", "Together these used 8.3 vCPU-hours.", "These runs were for 5 cuts of its faces together."]}}